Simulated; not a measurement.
{"formula": "Pr3Si2O8Cl", "space_group": "C2/c", "property": "Raman spectrum", "method": {"name": "harmonic modes at Γ, from force constants, Born charges and Raman tensors by perturbation theory in r²SCAN, with Placzek's formula for a powder's areas at 532 nm and 300 K, off resonance", "program": "Our DFT code, with our own scripts for the modes, their symmetries and their areas", "known_error": "In our tests on 40 insulators, half of 110 measured Raman lines were met within 1.4%, and nine in ten within 7%; the line of largest area was the one that is measured strongest in 8 of 10 crystals (whose spectra we took from memory), and no efficiency was set against a measured one."}, "notes": ["Strongest means of largest area. Widths aren't calculated, and a narrow line may stand taller.", "Only a few kinds of bond are examined in naming a mode's motion, so it may also stretch others.", "Our tests of these vibrations against measurement had no crystal with a partly filled 4f shell in the core.", "The remaining notes are on the crystal's structure and ground state.", "Pr is calculated as trivalent, with its 4f electrons held in the core, so their moment and levels are left out. Its PAW file is pslibrary's, regenerated with an added f projector that was set by agreement with VASP.", "Pr's filled 4f level can really lie above the anions' bands, and narrow the gap greatly.", "The gap in r²SCAN is usually too narrow, unless a real 4f level lies inside it."], "structure": {"cell": {"a": 14.268, "b": 6.477, "c": 8.834, "beta": 98.27}, "sites": [["Pr", "4e", 0, 0.071, 0.25], ["Pr", "8f", 0.1862, 0.3943, 0.672], ["Si", "8f", 0.1584, 0.0538, 0.0264], ["O", "8f", 0.0778, 0.1242, 0.5342], ["O", "8f", 0.1459, 0.2358, 0.1469], ["O", "8f", 0.1541, 0.1136, 0.8476], ["O", "8f", 0.239, 0.4416, 0.4192], ["Cl", "4e", 0, 0.5228, 0.25]], "relaxed_in": "r²SCAN", "starting_structure": "a calculated one from the Materials Project"}, "values": {"lines_allowed_by_symmetry": 42, "strongest_line_cm-1": 837, "strongest_line_percent_of_area": 16, "strongest_line_efficiency_1e-9_per_cm_per_sr": 36, "total_efficiency_1e-9_per_cm_per_sr": 220, "lines": [{"frequency_cm-1": 57, "symmetry": "Bg", "area_percent_of_strongest": 14, "kinetic_energy_and_motion": "Cl 89%"}, {"frequency_cm-1": 82, "symmetry": "Ag", "area_percent_of_strongest": 8, "kinetic_energy_and_motion": "Pr 85%"}, {"frequency_cm-1": 85, "symmetry": "Bg", "area_percent_of_strongest": 9, "kinetic_energy_and_motion": "Pr 90%"}, {"frequency_cm-1": 99, "symmetry": "Ag", "area_percent_of_strongest": 39, "kinetic_energy_and_motion": "Pr 81%, O 16%"}, {"frequency_cm-1": 110, "symmetry": "Bg", "area_percent_of_strongest": 7, "kinetic_energy_and_motion": "Pr 85%"}, {"frequency_cm-1": 120, "symmetry": "Ag", "area_percent_of_strongest": 12, "kinetic_energy_and_motion": "Pr 88%"}, {"frequency_cm-1": 128, "symmetry": "Bg", "area_percent_of_strongest": "<1", "kinetic_energy_and_motion": "Pr 89%"}, {"frequency_cm-1": 138, "symmetry": "Bg", "area_percent_of_strongest": 7, "kinetic_energy_and_motion": "Pr 76%"}, {"frequency_cm-1": 138, "symmetry": "Ag", "area_percent_of_strongest": 5, "kinetic_energy_and_motion": "Pr 92%"}, {"frequency_cm-1": 162, "symmetry": "Ag", "area_percent_of_strongest": 11, "kinetic_energy_and_motion": "Cl 40%, O 31%, Pr 27%"}, {"frequency_cm-1": 185, "symmetry": "Bg", "area_percent_of_strongest": 4, "kinetic_energy_and_motion": "Pr 83%"}, {"frequency_cm-1": 189, "symmetry": "Ag", "area_percent_of_strongest": 15, "kinetic_energy_and_motion": "O 54%, Cl 37%"}, {"frequency_cm-1": 198, "symmetry": "Bg", "area_percent_of_strongest": 4, "kinetic_energy_and_motion": "O 52%, Cl 28%"}, {"frequency_cm-1": 213, "symmetry": "Bg", "area_percent_of_strongest": 19, "kinetic_energy_and_motion": "O 84%; turns SiO₄ groups"}, {"frequency_cm-1": 223, "symmetry": "Ag", "area_percent_of_strongest": 22, "kinetic_energy_and_motion": "O 79%; stretches Pr–O"}, {"frequency_cm-1": 231, "symmetry": "Bg", "area_percent_of_strongest": 7, "kinetic_energy_and_motion": "O 52%, Si 18%, Pr 16%; shifts SiO₄ groups"}, {"frequency_cm-1": 236, "symmetry": "Ag", "area_percent_of_strongest": 19, "kinetic_energy_and_motion": "O 66%, Si 33%; shifts SiO₄ groups"}, {"frequency_cm-1": 241, "symmetry": "Ag", "area_percent_of_strongest": 8, "kinetic_energy_and_motion": "O 70%, Si 18%; stretches Pr–O"}, {"frequency_cm-1": 254, "symmetry": "Bg", "area_percent_of_strongest": 38, "kinetic_energy_and_motion": "O 38%, Cl 37%, Si 16%"}, {"frequency_cm-1": 270, "symmetry": "Ag", "area_percent_of_strongest": 15, "kinetic_energy_and_motion": "O 73%, Si 17%; stretches Pr–O"}, {"frequency_cm-1": 275, "symmetry": "Bg", "area_percent_of_strongest": 8, "kinetic_energy_and_motion": "O 79%, Si 16%"}, {"frequency_cm-1": 289, "symmetry": "Bg", "area_percent_of_strongest": 9, "kinetic_energy_and_motion": "O 75%, Cl 17%; stretches Pr–O"}, {"frequency_cm-1": 311, "symmetry": "Bg", "area_percent_of_strongest": 13, "kinetic_energy_and_motion": "O 84%; turns SiO₄ groups"}, {"frequency_cm-1": 321, "symmetry": "Ag", "area_percent_of_strongest": 16, "kinetic_energy_and_motion": "O 93%; turns SiO₄ groups"}, {"frequency_cm-1": 376, "symmetry": "Bg", "area_percent_of_strongest": 8, "kinetic_energy_and_motion": "O 90%; bends SiO₄ groups"}, {"frequency_cm-1": 397, "symmetry": "Ag", "area_percent_of_strongest": 36, "kinetic_energy_and_motion": "O 92%; bends SiO₄ groups"}, {"frequency_cm-1": 427, "symmetry": "Ag", "area_percent_of_strongest": 63, "kinetic_energy_and_motion": "O 92%; bends SiO₄ groups"}, {"frequency_cm-1": 430, "symmetry": "Bg", "area_percent_of_strongest": 10, "kinetic_energy_and_motion": "O 91%; bends SiO₄ groups"}, {"frequency_cm-1": 516, "symmetry": "Bg", "area_percent_of_strongest": 7, "kinetic_energy_and_motion": "O 83%, Si 16%; bends SiO₄ groups"}, {"frequency_cm-1": 525, "symmetry": "Bg", "area_percent_of_strongest": "<1", "kinetic_energy_and_motion": "O 83%, Si 16%; bends SiO₄ groups"}, {"frequency_cm-1": 526, "symmetry": "Ag", "area_percent_of_strongest": 2, "kinetic_energy_and_motion": "O 83%, Si 17%; bends SiO₄ groups"}, {"frequency_cm-1": 542, "symmetry": "Ag", "area_percent_of_strongest": 6, "kinetic_energy_and_motion": "O 77%, Si 22%; bends SiO₄ groups"}, {"frequency_cm-1": 556, "symmetry": "Ag", "area_percent_of_strongest": 1, "kinetic_energy_and_motion": "O 89%; bends SiO₄ groups"}, {"frequency_cm-1": 583, "symmetry": "Bg", "area_percent_of_strongest": "<1", "kinetic_energy_and_motion": "O 84%; bends SiO₄ groups"}, {"frequency_cm-1": 835, "symmetry": "Bg", "area_percent_of_strongest": "<1", "kinetic_energy_and_motion": "O 93%; stretches Si–O"}, {"frequency_cm-1": 837, "symmetry": "Ag", "area_percent_of_strongest": 100, "kinetic_energy_and_motion": "O 94%; stretches Si–O"}, {"frequency_cm-1": 887, "symmetry": "Bg", "area_percent_of_strongest": 8, "kinetic_energy_and_motion": "O 54%, Si 46%; stretches Si–O antisymmetrically"}, {"frequency_cm-1": 889, "symmetry": "Ag", "area_percent_of_strongest": 22, "kinetic_energy_and_motion": "O 57%, Si 43%; stretches Si–O antisymmetrically"}, {"frequency_cm-1": 910, "symmetry": "Ag", "area_percent_of_strongest": 5, "kinetic_energy_and_motion": "O 59%, Si 41%; stretches Si–O antisymmetrically"}, {"frequency_cm-1": 930, "symmetry": "Bg", "area_percent_of_strongest": 7, "kinetic_energy_and_motion": "O 62%, Si 38%; stretches Si–O antisymmetrically"}, {"frequency_cm-1": 965, "symmetry": "Ag", "area_percent_of_strongest": 13, "kinetic_energy_and_motion": "O 56%, Si 44%; stretches Si–O antisymmetrically"}, {"frequency_cm-1": 981, "symmetry": "Bg", "area_percent_of_strongest": 10, "kinetic_energy_and_motion": "O 54%, Si 46%; stretches Si–O antisymmetrically"}], "optical_modes_by_where_symmetry_allows_them": {"Raman": "20Ag + 22Bg", "infrared": "19Au + 20Bu"}, "mean_electronic_permittivity": 3.52}, "ground_state": {"method": "r²SCAN", "program": "our DFT code", "energy_above_hull_meV_per_atom": 0, "magnetic_order_without_4f_moments": "none"}, "notes_on_the_results": {"notes": ["In the vibration at 837 cm⁻¹, with the largest move of an atom taken as 0.1 Å, the first-order changes of length include +0.04 to +0.12 Å for Si–O (1.62 to 1.64 Å long, and changing most at 1.64) and −0.05 to 0.00 Å for Pr–O (2.45 to 2.81 Å long, and changing most at 2.47).", "For the three strongest lines, the sites with at least 15% of the kinetic energy are: O4 (36%) and O1 (31%) in the Ag line at 837 cm⁻¹; O4 (42%), O1 (22%) and O2 (15%) in the Ag line at 427 cm⁻¹; Pr2 (79%) in the Ag line at 99 cm⁻¹. An element's sites are numbered in the structure's order.", "A separate calculation of its harmonic spectrum, by frozen waves, found no imaginary mode at its own wavevectors."]}, "run_times": {"this_property": ["Our DFT code, r²SCAN DFPT Γ-point phonons, permittivity and Born charges with their ground state (28 atoms, 30 k-points): 12 min on 16 vCPUs (Intel Xeon).", "Our DFT code, r²SCAN DFPT Raman tensors and χ⁽²⁾ with their ground state (28 atoms, 18 k-points, 4×4×4 k-mesh for the field's response in a reduced basis): 29 min on 16 vCPUs (Intel Xeon).", "Together these used 11 vCPU-hours."]}}